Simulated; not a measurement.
{"formula": "Mn2F7", "space_group": "P-1", "property": "effective masses", "method": {"name": "r²SCAN+U+rVV10 without spin–orbit coupling or phonons, as the bare bands' conductivity masses, averaged over each edge's carriers at 300 K", "program": "The DFT code and BoltzTraP2 26.3.1"}, "notes": ["A carrier's mass is the harmonic mean over directions.", "The distance to the next band is the least at one k-point, among the states within 0.1 eV of the edge.", "The moments are held in their order, which a real crystal may have lost at 300 K. Another order, even of nearly the same energy, can halve or double a heavy mass.", "Values are capped at 50 mₑ. A heavier mass is only rough, and the interpolation's noise can make it far too light.", "These masses can depend strongly on the U, and with the same U two codes differed by a quarter in one of our tests. Real carriers in such a crystal may hop as small polarons, which are left out.", "The remaining notes are on the crystal's structure and ground state.", "In our tests on five chlorides and bromides, the gap in r²SCAN with a U was up to 1.5 eV too narrow. We have tested no fluoride, whose gap may be several eV too narrow.", "r²SCAN+U+rVV10 can choose the wrong magnetic order, or give one to a crystal that really has none."], "caution": "Some of these results are doubtful; see the notes after them.", "values": {"electron_mass_mₑ": 50, "electron_masses_by_direction_mₑ": {"at 11° from [111]": 37, "at 13° from the normal to the bc plane": "over 50", "at 15° from [01−1]": "over 50"}, "electron_density_of_states_mass_mₑ": 18, "effective_density_of_conduction_states_at_300_K_per_cm3": 2e+21, "distance_to_the_next_conduction_band_of_its_spin_eV": 0.01, "hole_mass_mₑ": "over 50", "hole_masses_by_direction_mₑ": {"at 16° from c": "over 50", "at 16° from the normal to the bc plane": "over 50", "at 3° from the normal to the ac plane": "over 50"}, "hole_density_of_states_mass_mₑ": 26, "effective_density_of_valence_states_at_300_K_per_cm3": 3.4e+21, "distance_to_the_next_valence_band_of_its_spin_eV": 0.01}, "structure": {"cell": {"a": 5.223, "b": 5.883, "c": 8.281, "alpha": 72.75, "beta": 77.24, "gamma": 85.51}, "sites": [["Mn", "2i", 0.2146, 0.4551, 0.3239], ["Mn", "2i", 0.2796, 0.2954, 0.8119], ["F", "2i", 0.0521, 0.6041, 0.1165], ["F", "2i", 0.1003, 0.1767, 0.3581], ["F", "2i", 0.1685, 0.4051, 0.59], ["F", "2i", 0.1878, 0.0131, 0.8351], ["F", "2i", 0.3625, 0.2364, 0.0098], ["F", "2i", 0.3721, 0.7524, 0.2949], ["F", "2i", 0.4148, 0.609, 0.7472]], "relaxed_in": "r²SCAN+U+rVV10 (U = 1.7 eV on Mn)", "starting_structure": "a calculated one from the Materials Project"}, "ground_state": {"method": "r²SCAN+U+rVV10", "program": "dft", "energy_above_hull_meV_per_atom": 91, "magnetic_order": "antiferromagnetic"}, "notes_on_the_results": {"notes": ["Electrons: 37.2 mₑ at 11° from [111], 53 at 13° from the normal to the bc plane and 69 at 15° from [01−1], with a harmonic mean of 49.9. Their density-of-states mass, with all bands and valleys, is 18.4 mₑ. At the edge's own wavevector, the next band of its spin lies 0.05 eV higher. Among the states within 0.1 eV of the edge, that vertical distance falls to about 0.01 eV.", "Holes: 81 mₑ at 16° from c, 160 at 16° from the normal to the bc plane and 2100 at 3° from the normal to the ac plane, with a harmonic mean of 160. Their density-of-states mass, with all bands and valleys, is 26.4 mₑ. At the edge's own wavevector, the next band of its spin lies 0.05 eV lower. Among the states within 0.1 eV of the edge, that vertical distance falls to about 0.01 eV.", "The magnetic cell is twice as large as the crystal's primitive cell. That folds the bands, so the next band can be the same one, brought from another wavevector.", "The remaining notes are on the crystal's structure and ground state.", "Another structure of this formula, one from the Materials Project in space group P2_1, lies 65 meV per atom below the crystal."], "on_the_method": {"known_error": "We have no test on magnets or on bands as narrow as its electrons' and holes', whose masses depend strongly on the functional and the U, and whose real carriers often hop as small polarons."}}, "run_times": {"this_property": ["r²SCAN+U+rVV10 single point with band energies, 7 runs (36 atoms, 96 k-points, spin-polarised): from 43 s (bands at 2 k-points) to 2.9 min (bands at 160 k-points) on 16 vCPUs (AMD EPYC), summing to 11 min.", "BoltzTraP2, band interpolation and Boltzmann transport (36 atoms, 18 bands, 71 irreducible k-points): 7 s on 4 vCPUs (AMD EPYC).", "Together these used 3.0 vCPU-hours."]}}